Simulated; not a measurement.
{"formula": "Gd2Si4CN6", "space_group": "P2_1/c", "property": "band gap and magnetic moments under pressure", "method": {"name": "r²SCAN, from cells of slightly less and more volume with the shape and atoms relaxed, at 0 K", "program": "dft", "known_error": "In our tests of r²SCAN on nine mostly stiff crystals without moments, the gap's dE/d ln V was on average 1.0 eV from the measured one and its dE/dP 7 meV per GPa, though a soft crystal's error per GPa can be many times that, and those tests say nothing of a magnet's slopes."}, "notes": ["The remaining notes are on the crystal's structure and ground state.", "The gap in r²SCAN is typically 20 to 30% too narrow, by our tests.", "r²SCAN can choose the wrong magnetic order, or give one to a crystal that really has none."], "caution": "Some of these results are doubtful; see the notes after them.", "structure": {"cell": {"a": 5.953, "b": 9.961, "c": 11.951, "beta": 119.62}, "sites": [["Gd", "4e", 0.1612, 0.0882, 0.4212], ["Gd", "4e", 0.1665, 0.0615, 0.9032], ["Si", "4e", 0.1749, 0.2298, 0.6604], ["Si", "4e", 0.3038, 0.7096, 0.8243], ["Si", "4e", 0.3367, 0.7091, 0.5785], ["Si", "4e", 0.4908, 0.5196, 0.2471], ["C", "4e", 0.4767, 0.7076, 0.2441], ["N", "4e", 0.0019, 0.2064, 0.0043], ["N", "4e", 0.0134, 0.2355, 0.2449], ["N", "4e", 0.1971, 0.0565, 0.6395], ["N", "4e", 0.2742, 0.5387, 0.7862], ["N", "4e", 0.439, 0.542, 0.6036], ["N", "4e", 0.4649, 0.7257, 0.989]], "relaxed_in": "r²SCAN", "starting_structure": "a calculated one from the Materials Project"}, "values": {"gap_slope_with_pressure_meV_per_GPa": null, "gap_slope_with_log_volume_eV": null, "least_direct_gap_slope_with_log_volume_eV": -3.5, "log_moment_slope_with_log_volume": 0.02, "hydrostatic_bulk_modulus_GPa": 174}, "ground_state": {"method": "r²SCAN", "program": "dft", "energy_above_hull_meV_per_atom": 0, "band_gap_eV": 3.27, "magnetic_order": "antiferromagnetic", "kind_of_order_is_decided_in_this_method": false}, "notes_on_the_results": {"notes": ["With 2% less and more volume (steps of 0.02 in ln V), and the shape and atoms relaxed, in the same magnetic order, the pressure changes by +3.62 and −3.35 GPa, which is a bulk modulus of 174 GPa. Each 1% of volume changes a by 0.29%, b by 0.46% and c by 0.26%, and the angles too.", "The r²SCAN gap changes by +54 meV when squeezed and by −66 meV when stretched. Those make no single slope. The squeezed side alone gives a dE/d ln V of −2.72 eV and the stretched side −3.28, and neither counts as a result.", "The least direct gap changes by +67 meV when squeezed and by −73 meV when stretched, so its dE/d ln V is −3.50 eV and its dE/dP is 20.1 meV per GPa.", "The integral of the spin density's size, which is 1.09 μB per atom, changes by −0.04% when squeezed and by +0.04% when stretched, so d ln m/d ln V is 0.02.", "The remaining notes are on the crystal's structure and ground state.", "The magnetic order is undecided, since the lowest states are too close to rank with confidence."]}, "run_times": {"this_property": ["r²SCAN relaxation in a fixed cell, 7 runs (52 atoms, 60 k-points, spin-polarised): from 3.7 min (4 steps) to 6.7 min (5 steps) on 16 vCPUs (Intel Xeon), summing to 36 min.", "r²SCAN single point with band energies, 3 runs (52 atoms, 60 k-points, bands at 74 k-points, spin-polarised): 5.0 to 5.3 min each on 16 vCPUs (Intel Xeon), summing to 15 min.", "Together these used 14 vCPU-hours."]}}